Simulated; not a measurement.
{"formula": "C5H12BrNO", "space_group": "P2_1/m", "property": "spin–orbit splittings at the band edges", "method": {"name": "r²SCAN with spin–orbit coupling", "program": "dft", "known_error": "In our tests on 11 semiconductors with no atom heavier than tellurium, r²SCAN's split-off energies were typically 5% under the measured ones (in Carrier and Wei, arXiv:cond-mat/0403409), while its gaps are usually too narrow, and its spin splittings have had only one test against measurement (Sakano et al., arXiv:1205.3005)."}, "notes": ["The bands, and so the gap, were made self-consistent with spin–orbit coupling, with no atom moved.", "The crystal has an inversion, which with time reversal keeps every level twofold, so no band's spins are split.", "Coordinates of k are in the reciprocal axes of the conventional cell.", "The remaining notes are on the crystal's structure and ground state.", "In a crystal of molecules, the gap in r²SCAN+rVV10 was typically 35 to 45% narrower than by G₀W₀ in our tests."], "values": {"r²SCAN_gap_without_the_coupling_eV": 5.6, "r²SCAN_gap_with_the_coupling_eV": 5.49, "valence_top_at": "zone-boundary point k = (0.5, 0, −0.5)", "conduction_bottom_at": "Γ", "valence_spin_splitting_meV": 0, "valence_spin_splitting_coefficient_α_eV_Å": 0, "conduction_spin_splitting_meV": 0, "conduction_spin_splitting_coefficient_α_eV_Å": 0}, "structure": {"cell": {"a": 7.216, "b": 7.213, "c": 7.3, "beta": 92.77}, "sites": [["C", "2e", 0.0567, 0.25, 0.197], ["C", "4f", 0.2399, 0.5795, 0.8255], ["C", "4f", 0.442, 0.5891, 0.7799], ["H", "2e", 0.0627, 0.25, 0.0481], ["H", "2e", 0.8547, 0.25, 0.3872], ["H", "4f", 0.1216, 0.1254, 0.2548], ["H", "4f", 0.1694, 0.0393, 0.7608], ["H", "4f", 0.2246, 0.5752, 0.9737], ["H", "4f", 0.4545, 0.5908, 0.6305], ["H", "4f", 0.4842, 0.5321, 0.1654], ["O", "2e", 0.4715, 0.25, 0.1418], ["N", "2e", 0.8586, 0.25, 0.2431], ["Br", "2e", 0.8411, 0.25, 0.6794]], "relaxed_in": "r²SCAN+rVV10", "starting_structure": "a measured one from the Crystallography Open Database"}, "ground_state": {"method": "r²SCAN+rVV10", "program": "dft", "energy_above_hull_meV_per_atom": 155, "magnetic_order": "none"}, "notes_on_the_results": {"notes": ["Without the coupling, neither edge is a threefold level that lies clear of the other bands, so no split-off energy is given.", "The remaining notes are on the crystal's structure and ground state.", "Its volume ends 5% smaller than in the measured structure from which it began. The calculation leaves out thermal and zero-point expansion."]}, "run_times": {"this_property": ["r²SCAN single point, 2 runs (40 atoms): 5 s (36 k-points) and 10 s (96 k-points) on 16 vCPUs (AMD EPYC).", "r²SCAN single point with band energies, 2 runs (40 atoms, 36 k-points): 7 s (bands at 25 k-points) and 9 s (bands at 46 k-points) on 16 vCPUs (AMD EPYC).", "r²SCAN+SOC single point with band energies (40 atoms, 36 k-points, with a search for the band edges over many further k-points): 14 s on 16 vCPUs (AMD EPYC).", "Together these used 12 vCPU-minutes."]}}